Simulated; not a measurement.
{"formula": "La2AuAs", "space_group": "Cmcm", "property": "electric field gradients and quadrupole couplings", "method": {"name": "r²SCAN+rVV10", "program": "dft", "known_error": "These runs use's own PAW data, which differ from the ground state's."}, "notes": ["The gradients are for atoms at rest. Vzz is the tensor's principal value of largest size. A coupling is the size of eQVzz/h, for the isotope's tabulated quadrupole moment Q (Stone, IAEA, INDC(NDS)-0833, 2021). A site's number counts its element's sites in the structure's order.", "Spin–orbit coupling is left out, which can move the gradients at and beside Au. In our tests it moved some heavy elements' by next to nothing, and Bi's in Bi₂Se₃ by over half."], "caution": "Some of these results are doubtful; see the notes after them.", "values": {"sites": {"La1": {"Vzz_1e21_V_per_m2": -7.12, "asymmetry": 0.23, "isotope": "139La", "quadrupole_coupling_size_MHz": 35.5, "highest_NQR_line_MHz": 7.56}, "La2": {"Vzz_1e21_V_per_m2": 5.92, "asymmetry": 0.28, "isotope": "139La", "quadrupole_coupling_size_MHz": 29.5, "highest_NQR_line_MHz": 6.27}, "Au": {"Vzz_1e21_V_per_m2": -29.4, "asymmetry": 0.7, "Vzz_axis": "along b", "isotope": "197Au", "quadrupole_coupling_size_MHz": 389, "highest_NQR_line_MHz": 210}, "As": {"Vzz_1e21_V_per_m2": -0.59, "asymmetry": 0.85, "isotope": "75As", "quadrupole_coupling_size_MHz": 4.45, "highest_NQR_line_MHz": 2.48}}}, "structure": {"cell": {"a": 4.188, "b": 24.567, "c": 4.444}, "sites": [["La", "4c", 0, 0.0668, 0.25], ["La", "4c", 0, 0.3119, 0.25], ["Au", "4c", 0, 0.4584, 0.25], ["As", "4c", 0, 0.1881, 0.25]], "relaxed_in": "r²SCAN+rVV10", "starting_structure": "a calculated one from the Alexandria database"}, "ground_state": {"method": "r²SCAN+rVV10", "program": "dft", "energy_above_hull_meV_per_atom": 44, "magnetic_order": "none"}, "notes_on_the_results": {"notes": ["By Löwdin's projections in the DFT code, Au's d orbitals hold 9.58 electrons, and dxy + dx²−y² − (dxz + dyz)/2 − dz² is −0.03, with z along the axis of Vzz. These counts move charge from anions to cations, so they compare only between sites with like neighbours, and to about 0.03 electron. A positive imbalance makes Vzz more positive, but uneven p orbitals, which aren't counted, often outweigh it.", "The gradient at Au is less sure than the known error says. Those of linear gold(I) were 11 to 38% too small, and those of square-planar gold(III) up to 1.9 mm/s off, most of all where the measured one is near zero.", "At La1, La2 and As, a coarser mesh of k-points may change the gradient by up to a quarter, or by 0.04 × 10²¹ V/m² where it is small.", "Where the asymmetry is near 1, Vzz's sign and axis say little."]}, "run_times": {"this_property": ["r²SCAN+rVV10 single point with electric field gradients (8 atoms, 1,760 k-points): 1.9 min on 4 vCPUs (Intel Xeon).", "r²SCAN+rVV10 single point with electric field gradients on a coarser k-mesh as a check (8 atoms, 810 k-points): 47 s on 4 vCPUs (Intel Xeon).", "r²SCAN+rVV10 single point (8 atoms, 495 k-points): 17 s on 16 vCPUs (AMD EPYC).", "Together these used 15 vCPU-minutes."]}}